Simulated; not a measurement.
{"formula": "SrAg2RuF8", "space_group": "P2/m", "property": "magnetic ordering temperature, exchange couplings and magnons", "method": {"name": "r²SCAN fit to collinear orders' energies, with a classical Monte Carlo", "program": "The DFT code and UppASD 6.0.2", "known_error": "On insulators in our tests, it came within a quarter of the measured ordering temperature for 8 of 17, and was mostly too high."}, "notes": ["The couplings are from the energies of collinear orders, with the relaxed crystal held. 14 runs were made, in cells of up to 24 atoms. The k-meshes have 60 to 72 points.", "The magnons are from linear spin-wave theory without anisotropy.", "The Curie–Weiss temperature is much rougher than an ordering temperature, and can have the wrong sign where couplings compete.", "A coupling's neighbours are the number of such pairs that an atom of its first site has, on average.", "With the same couplings, quantum spins S would have mean-field and Curie–Weiss temperatures (S + 1)/S times as large as these classical ones.", "The remaining notes are on the crystal's structure and ground state.", "r²SCAN can choose the wrong magnetic order, or give one to a crystal that really has none."], "caution": "The crystal's structure or ground state is in some doubt; see the notes after the results.", "structure": {"cell": {"a": 4.287, "b": 7.45, "c": 5.586, "beta": 95.43}, "sites": [["Ag", "2i", 0, 0.2512, 0], ["Sr", "1g", 0.5, 0, 0.5], ["Ru", "1h", 0.5, 0.5, 0.5], ["F", "2m", -0.003, 0, 0.2575], ["F", "2n", 0.1254, 0.5, 0.2922], ["F", "4o", 0.3946, 0.2997, 0.7064]], "relaxed_in": "r²SCAN", "starting_structure": "a calculated one from the Alexandria database"}, "values": {"neel_temperature_K": 3.3, "mean_field_temperature_K": 6.1, "curie_weiss_temperature_K": -1.9, "model_keeps_the_order": true, "magnon_bandwidth_meV": 2.2, "fastest_magnon_speed_km_per_s": 1.2, "slowest_magnon_speed_km_per_s": 0.2, "mean_spins_with_what_they_induce_μB": {"Ru": 2.0}, "chief_couplings": [{"pair": "Ru–Ru", "distance_Å": 4.29, "neighbours": 2, "spins": "opposed", "J_meV": 0.11}, {"pair": "Ru–Ru", "distance_Å": 5.59, "neighbours": 2, "spins": "parallel", "J_meV": 0.3}, {"pair": "Ru–Ru", "distance_Å": 6.71, "neighbours": 2, "spins": "opposed", "J_meV": -0.55}, {"pair": "Ru–Ru", "distance_Å": 7.45, "neighbours": 2, "spins": "opposed", "J_meV": -0.08}, {"pair": "Ru–Ru", "distance_Å": 8.6, "neighbours": 4, "spins": "parallel", "J_meV": -0.01}]}, "ground_state": {"method": "r²SCAN", "program": "dft", "energy_above_hull_meV_per_atom": 45, "magnetic_order": "antiferromagnetic"}, "notes_on_the_results": {"notes": ["They are fitted to E = −Σ J e·e over pairs of unit vectors, so a positive J favours parallel spins. There are 5 couplings, out to 8.6 Å, which take in those of longer bonds. The fit has no separate term for 2 bonds within that reach, the shortest at 7.36 Å, so their couplings are either missing or taken in by others. The fit misses the energies by 0.03 meV per spin, where those energies span 1.8 meV per spin. So large a misfit could hide weak couplings that matter, so the results are rough.", "All of one atom's couplings add up to: Ru +1.57 meV. In such a sum each counts as positive where it favours this order. In the model, parallel spins lie 1.0 meV per spin above this order, with the structure held.", "In the model this order is stable against every small turn, so no spiral, canting or other order lies lower.", "The remaining notes are on the crystal's structure and ground state.", "Without a U, the gap in r²SCAN of a compound with moments on an open d shell can be several times too narrow.", "The ground state leaves out spin–orbit coupling, which is strong on Ru, and can change or remove the moments, and with them the order and any gap."]}, "run_times": {"this_property": ["r²SCAN single point, 14 runs (24 atoms, spin-polarised): from 13 s (60 k-points) to 28 s (72 k-points) on 16 vCPUs (AMD EPYC), summing to 4.3 min.", "UppASD, classical Heisenberg Monte Carlo temperature scan with the model's ground state and spin waves (2 spins and 12 couplings per cell, supercells of some thousands of spins): 26 s on 16 vCPUs (AMD EPYC).", "Together these used 75 vCPU-minutes."]}}